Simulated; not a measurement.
{"formula": "MgCu2", "space_group": "Fd-3m", "property": "a structure, formation energy and energy above competing phases from up to four learned potentials", "method": {"name": "a look by learned potentials, starting from the crystal as relaxed in r²SCAN", "program": "UPET 0.3.1; MACE 0.3.16; ASE 3.30", "run_in": "the learned potential PET-MAD", "as_run": ["Learned potentials relaxed the crystal again, with its symmetry kept, so the structure and all values here come from their relaxations and not from DFT's. They give no moments and no gap. This is PET-MAD's structure."], "in_general": "Up to four learned potentials, and not DFT, relax the crystal, its elements and its likeliest competing phases: PET-MAD 1.6 and PET-OMATPES, which learned r²SCAN, and PET-OMat and MACE-MPA-0, which learned PBE. The first that suits it gives the values. None has dispersion or tells magnetic orders apart. For nine in ten dense, nonmagnetic crystals, volume was within 1% of r²SCAN's, and energy above competing phases within 25 meV per atom. ASE relaxes each structure, and our own scripts compare their energies. A gas is taken as a solid, with a fixed correction to r²SCAN's gas in the potentials that learned that functional."}, "notes": ["potential | learned from | space group | volume (Å³ per atom) | formation energy (eV per atom) | height above the lowest mixture (meV per atom)", "Fixed settings of the potentials' relaxations of a crystal and its competing phases, unless a run says otherwise: BFGS moves the atoms and the cell together, in steps of up to 0.15 Å, until the forces are under 0.003 eV/Å or ten energies in a row lie within 0.04 meV per atom. It stops after 300 steps, or fewer in a cell of over 20 atoms, and has then settled only if its energy moved by under 2 meV per atom in the last fifth of those steps."], "structure": {"origin_choice": 2, "cell": {"a": 6.957}, "sites": [["Mg", "8a", 0.125, 0.125, 0.125], ["Cu", "16d", 0.5, 0.5, 0.5]], "relaxed_in": "r²SCAN", "starting_structure": "a measured one from the Crystallography Open Database"}, "values": {"volume_in_a_learned_potential_at_its_own_relaxed_structure_in_Å³_per_atom": 14.03, "formation_energy_in_a_learned_potential_at_its_own_relaxed_structures_in_eV_per_atom": -0.141, "energy_above_competing_phases_in_a_learned_potential_at_its_own_relaxed_structures_in_meV_per_atom": -66}, "notes_on_the_results": {"notes": ["Learned potentials relaxed the crystal again, with its symmetry kept, so the structure and all values here come from their relaxations and not from DFT's. They give no moments and no gap. This is PET-MAD's structure.", "Relaxed MgCu₂: space group Fd-3m, 6 atoms in the primitive cell, 14.03 Å³ per atom, 5.97 g/cm³", "{\"group\": \"Fd-3m\", \"origin\": 2, \"cell\": {\"a\": 6.957}, \"sites\": [[\"Mg\", \"8a\", 0.125, 0.125, 0.125], [\"Cu\", \"16d\", 0.5, 0.5, 0.5]]}", "Neighbours: Mg has 12 Cu at 2.88 Å and 4 Mg at 3.01 Å. Cu has 6 Cu at 2.46 Å and 6 Mg at 2.88 Å [icosahedron].", "PET-MAD | r²SCAN | Fd-3m | 14.03 | −0.141 | −66", "PET-OMATPES | r²SCAN | Fd-3m | 14.01 | −0.137 | −62", "PET-OMat | PBE | Fd-3m | 14.38 | −0.141 | −55", "MACE-MPA-0 | PBE | Fd-3m | 14.57 | −0.144 | −59", "Each potential's energies are on its own scale. It relaxed the elements too, and the listed phases that were likeliest to compete: 13 compounds of other formulas. In PET-MAD the energy above these competing phases is −66 meV per atom, which is the height above the mixture.", "In PET-MAD and PET-OMat, the lowest mixture is 72% Mg₆Cu₇ (from Alexandria, space group R-3m) and 28% elemental Cu (space group Fm-3m), by atoms. In PET-OMATPES, it is 54% Mg₂Cu₇ (from Alexandria, space group R-3m) and 46% Mg₆Cu₇ (from Alexandria, space group R-3m), by atoms. In MACE-MPA-0, it is 61% MgCu₃ (structure by analogy, space group P6_3/mmc) and 39% Mg₆Cu₇ (from Alexandria, space group R-3m), by atoms.", "Relaxing the crystal took 0 steps in PET-MAD, 2 steps in PET-OMATPES, 3 steps in PET-OMat and 3 steps in MACE-MPA-0."]}, "run_times": {"this_calculation": ["The learned potentials MACE-MPA-0, PET-MAD, PET-OMat and PET-OMATPES, relaxation in each, 17 runs: from 16 s (6 atoms) to 35 s (32 atoms) on 4 vCPUs (AMD EPYC), summing to 7.0 min."]}}